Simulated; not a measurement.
{"material": "amorphous SiO₂/largely crystalline HfO₂ with an oxide layer of 50% Ba and 50% Y", "family": "dipole layers between amorphous silica and largely crystalline hafnia", "design": {"dopant": "Y", "codopant": "Ba", "share": 50}, "added_cations_1e14_per_cm2": {"Ba": 3.63, "Y": 3.63}, "method": "Learned potentials made this structure. NEP89 quenched the two films, and PET-MAD relaxed them, and then, with every mass set to 25 u, melted the middle of the stack at 5000 K, held it at 3200 K for 4.5 ps, cooled it to 1400 K in 9 ps and then to 100 K, and relaxed it. r²SCAN at 500 eV (PAW, Γ point, dipole correction) then relaxed it for up to 12 steps, towards 0.12 eV/Å. Atoms tagged 0 stayed where the potentials put them, and those tagged 2 moved as one body. The undoped stacks' and crystalline oxides' values were calculated beforehand in the DFT code, with the same PAW files. A threshold shift is the vacuum step of a blank, which is the same stack with a layer of HfO₂, less this stack's.", "check_against_measurements": "This method missed its check: for six elements, differences between mean shifts were 0.32 V off, where 0.25 was allowed and predicting no change gives 0.44. That supports a large change's direction, and not its size. The other quantities are unchecked. No measured shift was compared for Ba. Measured with Y alone, in other stacks: −0.14 V for 0.1 nm of its oxide, and −0.22 V for 0.7 nm (Zheng et al., IEEE Transactions on Electron Devices, 2022).", "limits": "There is no silicon channel, gate metal or fixed charge, and the layer was put at the interface by hand. The potentials have no explicit long-range electrostatics. PET-MAD's energies favour large dipoles more than r²SCAN's do, so it probably exaggerates differences between layers. The slab's free faces can set its gap. The melt's height is fixed by an assumed volume for each oxide, which the added thickness mostly repeats.", "note": "This is one small glass. Its step scatters from glass to glass by 0.6 to 1.2 V, depending on the layer, so only the mean of many is a prediction. A state's shares are as the DFT code divides it among the atoms, and another division would give other shares.", "zero_of_the_shifts": "The blank only adds HfO₂ to HfO₂, which should shift nothing, yet its vacuum step lies 0.26 ± 0.05 V from that of the stack with no layer, for an unknown cause. So the zero of these shifts is unsure by about that much, and those from the blank were mostly more negative than the measured ones.", "threshold_shift_of_all_cells_V": {"mean": -1.091, "standard_error": 0.063, "cells": 128, "mean_from_the_stack_with_no_layer": -0.827}, "r2SCAN": {"vacuum_step_hafnia_less_silica_eV": 0.841, "slab_gap_eV": 2.93, "highest_filled_state_shares": {"Si": 0.0, "O": 0.95, "Hf": 0.04, "Ba": 0.0, "Y": 0.0}, "lowest_empty_state_shares": {"Si": 0.34, "O": 0.6, "Hf": 0.01, "Ba": 0.01, "Y": 0.04}, "threshold_shift_V": -1.802, "largest_force_left_eV_per_angstrom": 0.082, "dopants": {"Ba": {"effective_coordination_number": 5.59, "oxygen_bond_angstrom": 2.667, "share_of_its_oxygens_on_Si": 0.48, "share_of_its_oxygens_on_Hf": 0.76}, "Y": {"effective_coordination_number": 5.59, "oxygen_bond_angstrom": 2.249, "share_of_its_oxygens_on_Si": 0.32, "share_of_its_oxygens_on_Hf": 0.73}}, "Si_O_Si_bridges": 42, "oxygens_on_one_Si": 12, "O_O_bonds": 0}, "structure_from_the_learned_potentials": {"cell_angstrom": [10.5, 10.5, 29.0], "elements": "Si O Si O O Si Si O Si O O O O Si O Si O O O O Si O Si O O Si Si Si O O O O Si O O Si O O O Si O O O Si O Si O O O O O O O Si Si O O O O O O O Si Si Si O Si O O Si O O Hf Hf Hf Hf Hf O O O Hf Hf O Hf Hf O O O O O O Hf O O O O O O Hf Hf O Hf O O O O O O Hf O O O Hf O Hf O Hf Hf O O O O O Hf O Hf O O O O O Hf Hf O Hf Hf O O O O O O O O Ba Ba Ba Ba O O Y Y O Y O O O O O Y O O", "tags": "111100101001000000000101111000010101001010100010101100110001111111110011222122222111221121121212111112121112121222121121221212121221122121112122111111111111111111", "positions_angstrom": [[7.308, 4.818, 8.872], [4.24, 3.536, 11.464], [0.358, 2.234, 11.274], [8.984, 5.426, 17.152], [0.617, 8.298, 5.502], [5.634, 7.336, 8.182], [5.475, 4.534, 11.348], [6.863, 6.361, 8.632], [10.404, 0.034, 13.346], [8.092, 10.269, 7.578], [0.619, 5.64, 5.637], [4.734, 7.856, 9.437], [3.835, 1.949, 5.011], [0.667, 4.243, 6.467], [4.625, 6.351, 7.356], [8.202, 0.136, 5.983], [4.425, 3.103, 7.253], [7.179, 9.641, 5.171], [0.771, 4.534, 8.066], [8.822, 2.155, 8.212], [4.677, 1.736, 8.091], [6.292, 4.156, 9.967], [8.435, 2.931, 6.845], [0.018, 9.027, 9.996], [4.924, 6.06, 11.166], [3.77, 6.877, 10.363], [3.568, 2.125, 11.053], [1.352, 7.004, 6.097], [7.817, 1.752, 5.86], [5.42, 7.312, 5.01], [9.778, 3.491, 6.145], [0.484, 1.434, 12.782], [3.579, 0.453, 5.654], [6.238, 4.608, 12.77], [2.006, 3.444, 6.035], [5.476, 0.662, 13.012], [9.753, 10.49, 5.503], [1.272, 7.04, 7.731], [4.146, 1.005, 12.081], [5.799, 8.831, 5.576], [6.786, 1.326, 12.257], [2.869, 7.014, 5.549], [2.008, 2.325, 11.148], [7.788, 0.97, 8.626], [6.238, 1.427, 8.415], [0.658, 9.84, 5.999], [8.738, 4.806, 9.612], [2.009, 0.063, 5.444], [0.445, 6.119, 10.018], [0.725, 9.852, 7.608], [7.94, 0.276, 10.082], [7.361, 3.842, 15.679], [3.978, 0.544, 7.232], [3.627, 3.347, 5.857], [9.799, 5.158, 10.78], [0.42, 1.166, 9.768], [5.976, 8.555, 7.169], [4.214, 4.76, 5.258], [7.401, 4.099, 7.368], [9.357, 6.28, 11.851], [8.938, 10.274, 12.574], [3.94, 1.761, 9.517], [8.333, 5.17, 15.634], [1.439, 5.83, 8.789], [8.18, 0.892, 11.592], [2.754, 7.632, 11.346], [0.359, 10.251, 9.116], [9.155, 2.113, 11.316], [4.566, 9.791, 5.093], [4.319, 6.324, 5.753], [0.179, 3.905, 11.265], [2.925, 5.819, 9.415], [6.89, 4.421, 22.458], [9.477, 2.667, 23.557], [4.227, 9.67, 23.55], [0.123, 2.717, 19.775], [9.479, 9.667, 23.554], [8.33, 0.921, 23.982], [5.481, 6.168, 21.974], [2.759, 6.17, 22.169], [1.643, 4.42, 22.461], [7.828, 4.329, 18.627], [1.171, 6.238, 18.19], [0.464, 6.275, 16.291], [9.476, 6.166, 23.556], [5.521, 4.423, 23.933], [6.535, 7.969, 20.214], [1.343, 4.358, 20.315], [0.27, 7.922, 23.923], [5.613, 9.565, 13.056], [9.364, 4.527, 19.871], [1.643, 7.921, 22.453], [9.594, 7.873, 15.954], [8.329, 4.42, 23.985], [3.867, 6.428, 18.072], [0.27, 4.416, 23.931], [4.103, 0.933, 20.163], [6.61, 2.644, 18.307], [2.675, 7.957, 18.562], [0.109, 9.418, 16.472], [4.059, 7.944, 20.051], [6.892, 7.915, 22.455], [4.18, 4.37, 19.725], [2.756, 2.672, 22.173], [6.656, 0.951, 20.359], [1.646, 4.75, 16.015], [6.489, 5.778, 18.261], [0.232, 2.662, 21.975], [5.21, 2.666, 19.887], [8.011, 6.166, 22.163], [3.791, 9.677, 18.244], [5.478, 2.678, 21.974], [6.894, 0.92, 22.455], [2.756, 9.671, 22.162], [5.308, 9.66, 19.81], [5.519, 0.922, 23.922], [7.946, 1.017, 18.721], [5.214, 6.201, 19.769], [8.33, 7.913, 23.982], [1.674, 7.99, 16.219], [8.006, 2.672, 22.168], [3.08, 7.924, 23.98], [4.028, 2.263, 17.941], [4.227, 2.672, 23.559], [1.429, 7.875, 20.261], [1.641, 0.92, 22.455], [5.274, 1.268, 14.495], [3.08, 0.919, 23.981], [9.394, 7.613, 19.39], [0.229, 9.671, 21.969], [5.521, 7.921, 23.926], [2.68, 0.881, 18.73], [5.617, 5.169, 14.639], [3.079, 4.424, 23.99], [4.228, 6.171, 23.559], [0.101, 6.157, 19.915], [5.479, 9.666, 21.966], [1.415, 1.005, 20.303], [9.725, 5.154, 14.833], [6.678, 4.302, 20.353], [0.236, 6.166, 21.976], [1.4, 2.48, 18.136], [0.27, 0.915, 23.929], [8.003, 9.668, 22.173], [7.028, 7.559, 12.697], [0.044, 2.795, 15.79], [3.381, 8.746, 14.083], [7.509, 7.956, 17.514], [1.296, 9.784, 18.137], [4.512, 4.141, 15.923], [2.971, 4.394, 17.753], [0.581, 7.755, 11.573], [10.348, 0.242, 14.972], [10.319, 9.569, 19.833], [9.131, 2.658, 18.119], [6.449, 10.211, 18.17], [9.189, 10.131, 17.744], [0.813, 9.224, 13.129], [9.332, 1.04, 20.128], [5.557, 2.334, 16.325], [7.264, 6.304, 15.141], [4.768, 6.766, 14.126]]}, "structure_after_r2SCAN": {"cell_angstrom": [10.5, 10.5, 29.0], "elements": "Si O Si O O Si Si O Si O O O O Si O Si O O O O Si O Si O O Si Si Si O O O O Si O O Si O O O Si O O O Si O Si O O O O O O O Si Si O O O O O O O Si Si Si O Si O O Si O O Hf Hf Hf Hf Hf O O O Hf Hf O Hf Hf O O O O O O Hf O O O O O O Hf Hf O Hf O O O O O O Hf O O O Hf O Hf O Hf Hf O O O O O Hf O Hf O O O O O Hf Hf O Hf Hf O O O O O O O O Ba Ba Ba Ba O O Y Y O Y O O O O O Y O O", "tags": "111100101001000000000101111000010101001010100010101100110001111111110011222122222111221121121212111112121112121222121121221212121221122121112122111111111111111111", "positions_angstrom": [[7.309, 4.816, 8.863], [4.238, 3.496, 11.435], [0.337, 2.221, 11.241], [9.0, 5.28, 16.946], [0.617, 8.298, 5.502], [5.634, 7.336, 8.182], [5.48, 4.478, 11.3], [6.863, 6.361, 8.632], [10.415, 0.001, 13.263], [8.092, 10.269, 7.578], [0.619, 5.64, 5.637], [4.721, 7.852, 9.422], [3.835, 1.949, 5.011], [0.667, 4.243, 6.467], [4.625, 6.351, 7.356], [8.202, 0.136, 5.983], [4.425, 3.103, 7.253], [7.179, 9.641, 5.171], [0.771, 4.534, 8.066], [8.822, 2.155, 8.212], [4.677, 1.736, 8.091], [6.299, 4.106, 9.919], [8.435, 2.931, 6.845], [0.127, 8.982, 10.017], [4.946, 6.005, 11.094], [3.782, 6.846, 10.346], [3.542, 2.1, 11.023], [1.352, 7.004, 6.097], [7.817, 1.752, 5.86], [5.42, 7.312, 5.01], [9.778, 3.491, 6.145], [0.483, 1.411, 12.726], [3.579, 0.453, 5.654], [6.27, 4.55, 12.695], [2.006, 3.444, 6.035], [5.45, 0.516, 12.879], [9.753, 10.49, 5.503], [1.272, 7.04, 7.731], [4.116, 0.948, 12.0], [5.799, 8.831, 5.576], [6.768, 1.268, 12.222], [2.869, 7.014, 5.549], [1.988, 2.326, 11.092], [7.788, 0.97, 8.626], [6.238, 1.427, 8.415], [0.658, 9.84, 5.999], [8.746, 4.822, 9.577], [2.009, 0.063, 5.444], [0.463, 6.104, 10.018], [0.725, 9.852, 7.608], [7.94, 0.241, 10.056], [7.335, 3.75, 15.505], [3.978, 0.544, 7.232], [3.627, 3.347, 5.857], [9.803, 5.148, 10.756], [0.384, 1.148, 9.743], [5.976, 8.555, 7.169], [4.214, 4.76, 5.258], [7.401, 4.099, 7.368], [9.36, 6.264, 11.823], [8.958, 10.223, 12.494], [3.916, 1.757, 9.487], [8.322, 5.068, 15.444], [1.444, 5.827, 8.787], [8.171, 0.857, 11.563], [2.767, 7.57, 11.339], [0.386, 10.216, 9.131], [9.13, 2.093, 11.298], [4.566, 9.791, 5.093], [4.319, 6.324, 5.753], [0.157, 3.882, 11.226], [2.938, 5.795, 9.38], [6.877, 4.26, 22.214], [9.464, 2.507, 23.313], [4.214, 9.509, 23.306], [0.082, 2.558, 19.543], [9.466, 9.507, 23.31], [8.317, 0.76, 23.738], [5.468, 6.008, 21.73], [2.746, 6.009, 21.925], [1.63, 4.26, 22.217], [7.792, 4.174, 18.396], [1.144, 6.097, 17.948], [0.464, 6.139, 16.054], [9.463, 6.006, 23.312], [5.508, 4.263, 23.689], [6.508, 7.818, 19.947], [1.336, 4.195, 20.023], [0.257, 7.762, 23.679], [5.612, 9.431, 12.781], [9.338, 4.364, 19.631], [1.63, 7.76, 22.209], [9.57, 7.742, 15.718], [8.316, 4.26, 23.741], [3.829, 6.258, 17.858], [0.257, 4.255, 23.687], [4.065, 0.766, 19.928], [6.57, 2.491, 18.079], [2.651, 7.791, 18.36], [0.066, 9.275, 16.28], [4.028, 7.792, 19.829], [6.879, 7.755, 22.211], [4.164, 4.212, 19.512], [2.743, 2.512, 21.929], [6.623, 0.791, 20.113], [1.615, 4.595, 15.799], [6.454, 5.619, 18.007], [0.219, 2.502, 21.731], [5.177, 2.503, 19.668], [7.998, 6.006, 21.919], [3.761, 9.512, 17.996], [5.464, 2.518, 21.73], [6.88, 0.76, 22.211], [2.743, 9.51, 21.918], [5.279, 9.507, 19.572], [5.506, 0.761, 23.678], [7.916, 0.86, 18.492], [5.188, 6.045, 19.532], [8.317, 7.753, 23.738], [1.654, 7.849, 15.967], [7.992, 2.512, 21.924], [3.067, 7.764, 23.736], [3.968, 2.116, 17.736], [4.214, 2.511, 23.315], [1.398, 7.702, 20.03], [1.628, 0.76, 22.211], [5.206, 0.963, 14.408], [3.067, 0.758, 23.737], [9.37, 7.453, 19.149], [0.216, 9.511, 21.725], [5.508, 7.76, 23.682], [2.636, 0.712, 18.508], [5.591, 5.078, 14.567], [3.066, 4.263, 23.746], [4.215, 6.01, 23.315], [0.07, 5.996, 19.685], [5.466, 9.506, 21.722], [1.381, 0.837, 20.06], [9.686, 5.058, 14.599], [6.66, 4.144, 20.105], [0.222, 6.005, 21.732], [1.344, 2.298, 17.897], [0.257, 0.755, 23.685], [7.99, 9.507, 21.929], [7.045, 7.44, 12.617], [-0.031, 2.695, 15.612], [3.454, 8.717, 14.133], [7.495, 7.813, 17.33], [1.272, 9.593, 17.919], [4.466, 3.983, 15.744], [2.867, 4.232, 17.622], [0.614, 7.694, 11.63], [10.27, 0.182, 14.868], [10.288, 9.409, 19.619], [9.085, 2.501, 17.886], [6.405, 10.071, 17.921], [9.159, 9.967, 17.535], [0.884, 9.238, 13.07], [9.294, 0.881, 19.894], [5.482, 2.179, 16.166], [7.253, 6.221, 15.005], [4.754, 6.68, 14.043]]}, "run_times": ["melt and quench of 2 cells with the learned potential PET-MAD, 64 runs (162 atoms): 2,029 to 4,530 s each on 4 vCPUs (AMD EPYC, Intel Xeon).", "r²SCAN relaxation, 128 runs (162 atoms): 105 to 1,453 s each on 16 vCPUs (AMD EPYC, Intel Xeon).", "HSE06 single point, 4 runs (162 atoms): 361 to 460 s each on 16 vCPUs (AMD EPYC)."]}